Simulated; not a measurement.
{"formula": "Ba2Pd6InP", "space_group": "R-3m", "property": "orbital make-up of the electronic states", "method": {"name": "r²SCAN, with Löwdin's projections of the states", "program": "our DFT code", "known_error": "In our tests on 61 crystals, our DFT code and VASP agreed within 0.05 eV on a centre and 1 point on a share nine times in ten, but another choice of orbitals often changes a share by 10 to 60% of itself, and typically moves a centre by 0.1 eV, or by 0.3 for an early metal's d and 0.7 for a metal's p."}, "notes": ["Our DFT code projects the states on free atoms' orbitals, made orthogonal by Löwdin's method, and our own script averages over energy, so counts and shares are approximate.", "A shell's centre is the mean energy of the middle 80% of its filled states, over all its element's atoms, and its marks are the means around their 10% and 90% points. Its count includes its share of the bonds, so a formally empty shell has one too.", "Energies are from the Fermi level, and states are counted down to −12 eV, or −17 for Ba 5p, In 5s, In 5p and P 3p. A shell may have gaps between its marks, so its centre is a mean and needn't be a level. Weight in a distant band can pull a mark far out, and the centre too.", "Densities of states are of both spins, and are converged to about 5%, except beside narrow peaks and in dips. Those at the Fermi level are averaged over about 0.1 eV, so beside a steep edge they take in its tail.", "The rest of the states lies in shells that aren't named, such as most elements' outer s, or in no orbital, as between the atoms. Most metals' empty p shells aren't projected on, so their neighbours' counts and shares take in part of that weight.", "The empty d shell of Ba is projected on for the shares, and not for the counts.", "The d shell of Ba is wide enough to take in part of the neighbours' states, so its weight at the Fermi level can be too high.", "These states are calculated without spin–orbit coupling, which would split Ba 5p and In 5p."], "caution": "Some of these results are doubtful; see the notes after them.", "structure": {"cell": {"a": 6.494, "c": 18.349}, "sites": [["Ba", "6c", 0, 0, 0.2779], ["Pd", "18h", 0.1427, 0.8573, 0.1161], ["In", "3a", 0, 0, 0], ["P", "3b", 0, 0, 0.5]], "relaxed_in": "r²SCAN", "starting_structure": "a calculated one from the Alexandria database"}, "values": {"filled_shells": {"Ba 5p": {"electrons_per_atom": 6.0, "centre_eV": -13.55, "lower_mark_eV": -13.7, "upper_mark_eV": -13.3}, "Pd 4d": {"electrons_per_atom": 9.4, "centre_eV": -2.56, "lower_mark_eV": -4.2, "upper_mark_eV": -1.3}, "In 5s": {"electrons_per_atom": 1.3, "centre_eV": -6.02, "lower_mark_eV": -6.9, "upper_mark_eV": -2.9}, "In 5p": {"electrons_per_atom": 2.3, "centre_eV": -2.28, "lower_mark_eV": -4.9, "upper_mark_eV": -0.5}, "P 3p": {"electrons_per_atom": 3.8, "centre_eV": -4.01, "lower_mark_eV": -6.1, "upper_mark_eV": -0.3}}, "states_at_the_fermi_level_per_eV_per_atom": 0.13, "mean_states_per_eV_per_atom_in_ranges_from_the_fermi_level": {"−1.5 to 0 eV": 0.83, "−0.3 to 0 eV": 0.72, "0 to 0.3 eV": null, "0 to 1.5 eV": 0.33}, "shares_at_the_fermi_level_percent": {"Pd 4d": 54, "P 3p": 16, "Ba 5d": 11, "In 5p": 4, "the rest": 15}, "states_at_the_fermi_level_per_eV_per_atom_of_its_element": {"Ba 5d": 0.069, "Pd 4d": 0.11, "In 5s": 0.001, "In 5p": 0.056, "P 3p": 0.2}}, "ground_state": {"method": "r²SCAN", "program": "our DFT code", "energy_above_hull_meV_per_atom": 20, "magnetic_order": "none"}, "notes_on_the_results": {"notes": ["No value is given for the mean density of states from 0 to 0.3 eV, since the k-mesh may be too coarse for it.", "Averaged over about 0.1 eV, the curve that gives the ranges' means has 0.429 at its own Fermi level, so the figures at the Fermi level depend much on how the states are smeared and sampled.", "Within 1.5 eV of the Fermi level the density of states, per eV and atom and averaged over about 0.1 eV, is highest (2.22) at −1.45 eV.", "The remaining notes are on the crystal's structure and ground state.", "The ground state's bands, in r²SCAN, touch or overlap only slightly, and that functional can close a real gap."]}, "run_times": {"this_property": ["Our DFT code, r²SCAN single point with density of states, 2 runs (10 atoms, 7×7×7 k-mesh, 12×12×12 k-mesh for the density of states): 25 to 26 s each on 16 vCPUs.", "Of these, the runs added for the analysis of the shells (methods run: r²SCAN) used 6.7 vCPU-minutes.", "Of these, the runs added for the analysis of the Fermi level (methods run: r²SCAN) used 6.9 vCPU-minutes.", "A calculation may also rest on runs that weren't added for it."]}}